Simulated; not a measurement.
{"formula": "Cu2CdSnSeS3", "space_group": "Cm", "property": "Seebeck coefficient against doping and temperature", "of": {"carriers": "electrons"}, "method": {"name": "Boltzmann equation at a constant relaxation time, on r²SCAN's bands with spin–orbit coupling", "program": "The DFT code and BoltzTraP2 26.3.1", "known_error": "In our tests on 18 doped crystals with gaps under 1 eV in r²SCAN, it missed 76 measured coefficients by 24 μV/K in the median, and nine in ten by under 100."}, "notes": ["BoltzTraP2 interpolated the bands from 554 k-points that symmetry leaves distinct, and misses further points near the edges by about 1 meV.", "The undoped values hang on the gap, and the coefficient above all on the assumption that electrons and holes have the same relaxation time. At 300 K they hold only for a perfect crystal, since a real one's defects can outnumber so few carriers.", "Each mass is that of one parabolic band with as many electrons and the same conductivity or Seebeck coefficient. Those are of the electrons alone, and count the undoped crystal's own among them.", "The values without an axis are for grains of all orientations side by side. In so low a symmetry the axes are the conductivity's principal ones, which are found anew at each doping and temperature.", "While one sign of carrier conducts, the coefficient depends on how the relaxation time changes with energy, and not on its length. The second set of values has scattering in proportion to the density of states, which in doped crystals missed measurements by more, nearly always falling short, and sometimes had the wrong sign.", "Doping only moves the Fermi level in the static crystal's bands, which is crude at 10²¹ per cm³. Phonon drag and polarons are left out, and whether the crystal can be so doped or so heated isn't calculated.", "The remaining notes are on the crystal's structure and ground state.", "r²SCAN puts Cu's and Ag's filled d levels too high, so such a compound's gap is typically 0.6 to 1.1 eV too narrow, and can close."], "caution": "Some of these results are doubtful; see the notes after them.", "structure": {"cell": {"a": 7.983, "b": 7.986, "c": 6.79, "beta": 125.66}, "sites": [["Cu", "4b", 0, 0.2354, 0], ["Cd", "2a", 0.4931, 0, 0.4782], ["Sn", "2a", 0.9869, 0, 0.4844], ["Se", "2a", 0.3792, 0, 0.773], ["S", "2a", 0.8859, 0, 0.7622], ["S", "4b", 0.3524, 0.2596, 0.2079]], "relaxed_in": "r²SCAN", "starting_structure": "a calculated one from the Open Quantum Materials Database"}, "values": {"net_doping_per_cm3": [1e+18, 1e+19, 1e+20, 1e+21], "seebeck_coefficient_microvolt_per_K": {"300 K": [-176, -65, -26, null], "600 K": [-145, -123, -57, null], "900 K": [-93, -122, -92, null]}, "seebeck_coefficient_with_scattering_by_density_of_states_microvolt_per_K": {"300 K": [-110, -15, 3, null], "600 K": [-125, -47, 8, null], "900 K": [-90, -66, 6, null]}, "seebeck_coefficient_by_axis_microvolt_per_K": {"best conducting": {"300 K": [-175, -64, -26, null], "600 K": [-158, -122, -54, null], "900 K": [-113, -129, -86, null]}, "second": {"300 K": [-177, -66, -26, null], "600 K": [-145, -123, -57, null], "900 K": [-89, -121, -94, null]}, "third": {"300 K": [-176, -66, -27, null], "600 K": [-129, -123, -59, null], "900 K": [-72, -113, -97, null]}}, "conductivity_over_relaxation_time_1e18_per_ohm_m_s": {"300 K": [0.29, 2.0, 9.9, null], "600 K": [0.6, 1.8, 9.6, null], "900 K": [1.7, 2.2, 9.0, null]}, "conductivity_over_relaxation_time_by_axis_1e18_per_ohm_m_s": {"best conducting": {"300 K": [0.35, 2.3, 11, null], "600 K": [0.7, 2.1, 11, null], "900 K": [1.9, 2.6, 10, null]}, "second": {"300 K": [0.27, 1.9, 9.3, null], "600 K": [0.56, 1.7, 9.0, null], "900 K": [1.6, 2.1, 8.5, null]}, "third": {"300 K": [0.26, 1.8, 9.1, null], "600 K": [0.55, 1.6, 8.8, null], "900 K": [1.6, 2.1, 8.3, null]}}, "undoped_seebeck_coefficient_microvolt_per_K": {"300 K": -278, "600 K": -128, "900 K": -87}, "undoped_seebeck_coefficient_with_scattering_by_density_of_states_microvolt_per_K": {"300 K": -311, "600 K": -140, "900 K": -93}, "undoped_seebeck_coefficient_by_axis_microvolt_per_K": {"best conducting": {"300 K": -297, "600 K": -147, "900 K": -109}, "second": {"300 K": -246, "600 K": -128, "900 K": -83}, "third": {"300 K": -284, "600 K": -104, "900 K": -64}}, "undoped_conductivity_over_relaxation_time_1e18_per_ohm_m_s": {"300 K": 0.026, "600 K": 0.52, "900 K": 1.6}, "undoped_conductivity_over_relaxation_time_by_axis_1e18_per_ohm_m_s": {"best conducting": {"300 K": 0.03, "600 K": 0.59, "900 K": 1.8}, "second": {"300 K": 0.023, "600 K": 0.48, "900 K": 1.5}, "third": {"300 K": 0.023, "600 K": 0.48, "900 K": 1.5}}, "undoped_carriers_of_each_sign_per_cm3": {"300 K": 7.4e+16, "600 K": 2.1e+18, "900 K": 9e+18}, "fermi_level_above_the_conduction_band_bottom_eV": {"300 K": [0.03, 0.16, 0.46, null], "600 K": [0.03, 0.14, 0.44, null], "900 K": [0.09, 0.14, 0.41, null]}, "conductivity_mass_in_electron_masses": {"300 K": [0.097, 0.14, 0.29, null], "600 K": [0.13, 0.16, 0.29, null], "900 K": [0.18, 0.19, 0.31, null]}, "seebeck_mass_in_electron_masses": {"300 K": [0.078, 0.1, 0.19, null], "600 K": [0.097, 0.11, 0.21, null], "900 K": [0.13, 0.14, 0.24, null]}, "highest_power_factor_over_relaxation_time_1e10_W_per_m_K2_s": {"300 K": 0.95, "600 K": 3.6, "900 K": 9.6}, "doping_at_that_power_factor_per_cm3": {"300 K": 2e+18, "600 K": 1e+20, "900 K": 2e+20}, "seebeck_coefficient_at_that_power_factor_microvolt_per_K": {"300 K": -131, "600 K": -55, "900 K": -87}, "with_a_coefficient_of_at_least_100_microvolt_per_K": {"highest_power_factor_over_relaxation_time_1e10_W_per_m_K2_s": {"600 K": 2.8, "900 K": 6.6}, "doping_at_that_power_factor_per_cm3": {"600 K": 2e+19, "900 K": 6e+19}, "seebeck_coefficient_at_that_power_factor_microvolt_per_K": {"600 K": -100, "900 K": -100}}, "gap_of_these_bands_eV": 0.23}, "ground_state": {"method": "r²SCAN", "program": "dft", "energy_above_hull_meV_per_atom": 17, "magnetic_order": "none"}, "notes_on_the_results": {"notes": ["The undoped crystal's own electrons and holes change the coefficient by 10 μV/K or more up to 10¹⁸ per cm³ at 600 K and up to 10¹⁹ at 900 K, and the second set's often at heavier doping and lower temperature too. Those values hang on the gap, and on giving electrons and holes the same relaxation time. r²SCAN usually makes a gap too narrow. HSE06 gives these bands a gap of 0.97 eV.", "The bands have a gap of 0.23 eV, against a gap of 0.23 eV without spin–orbit coupling.", "Within 0.3 eV of their bottom, the conduction bands have minima at Γ (one valley).", "A null Seebeck coefficient at one doping is where the Fermi level would lie over 0.5 eV beyond the gap, which wasn't calculated.", "The highest power factor is sought among the dopings of 10¹⁷ to 10²¹ per cm³ that give the coefficient the carriers' own sign, and leave the Fermi level within 0.5 eV of the gap. At 600 and 900 K it is still rising at one of those limits. At 600 and 900 K its coefficient is under 100 μV/K in size, so the carriers' own conduction of heat would leave a poor thermoelectric."]}, "run_times": {"this_property": ["r²SCAN+SOC single point with band energies, 4 runs (8 atoms, 5×5×5 k-mesh): from 29 s (bands at 35 k-points) to 84 s (bands at 260 k-points) on 16 vCPUs (AMD EPYC), summing to 3.9 min.", "BoltzTraP2, band interpolation and Boltzmann transport (8 atoms, 12 bands, 554 irreducible k-points): 24 s on 4 vCPUs (AMD EPYC).", "BoltzTraP2, band interpolation and search for valleys (8 atoms, 12 bands, 554 irreducible k-points): 22 s on 4 vCPUs (AMD EPYC).", "Together these used 65 vCPU-minutes."]}}